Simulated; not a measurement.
{"material": "amorphous Si₅₁Ca₄₉ oxide", "nominal_atomic_percent": {"Ca": 19.52, "O": 60.16, "Si": 20.32}, "how_its_cells_were_made": "The learned potential PET-MAD-S 1.6 cooled 6 melts of about 98 atoms (starting temperature 3700 to 4000 K) at 82 to 87 K/ps, with its pressure corrected to DFT's, to 45% of their starting temperature, and then to 300 K in a few ps. VASP, in r²SCAN+rVV10 without spin, then relaxed each glass's atoms and volume at 0 K. Springs kept the hot anions from pairing. So fast a quench leaves more disorder than a real glass has, and the composition may really crystallise or unmix.", "cell": "Number 5 of 6. One cell's values scatter about the glass's.", "atoms_in_the_cell": {"Ca": 19, "O": 59, "Si": 20}, "structure": {"method": "A learned potential's quench, last relaxed in r²SCAN+rVV10 by our DFT code.", "cubic_cell_side_angstrom": 10.945, "positions_angstrom": {"Ca": [[0.93, 6.56, 0.03], [3.21, 6.77, 2.73], [6.63, 10.94, 0.07], [8.84, 3.23, 5.95], [10.04, 9.93, 5.29], [10.93, 6.79, 4.46], [7.78, 8.1, 3.27], [7.89, 7.59, 10.45], [10.26, 1.2, 1.45], [3.68, 2.22, 2.14], [3.04, 5.07, 8.29], [3.24, 1.06, 9.57], [0.75, 9.96, 8.53], [9.24, 5.15, 1.69], [4.82, 3.45, 5.4], [4.81, 7.15, 5.51], [2.17, 10.04, 1.22], [3.97, 8.55, 9.49], [2.98, 10.79, 5.51]], "O": [[4.88, 1.57, 3.99], [6.72, 10.56, 4.47], [6.98, 1.1, 2.25], [6.73, 8.99, 1.3], [10.81, 2.72, 10.0], [0.21, 2.89, 7.32], [4.76, 9.42, 5.87], [9.21, 6.8, 7.8], [5.54, 0.82, 6.59], [2.79, 3.41, 6.62], [4.96, 10.53, 2.38], [2.34, 3.28, 9.53], [1.78, 1.65, 0.6], [2.12, 0.93, 7.58], [0.26, 5.15, 8.76], [1.28, 1.66, 5.35], [7.85, 2.6, 4.18], [5.12, 5.32, 4.04], [9.69, 10.56, 7.52], [6.99, 6.47, 6.39], [9.0, 3.67, 8.42], [10.47, 0.56, 3.72], [2.46, 7.28, 4.89], [6.79, 3.76, 6.49], [4.81, 4.49, 10.17], [7.5, 0.98, 8.37], [9.74, 7.44, 1.0], [5.22, 10.8, 9.11], [8.9, 7.95, 5.39], [3.1, 7.57, 7.5], [3.13, 6.36, 10.46], [7.4, 5.99, 2.64], [0.35, 7.74, 9.15], [0.69, 2.67, 2.93], [0.25, 5.29, 2.93], [3.97, 8.55, 1.12], [5.66, 7.08, 10.18], [7.12, 3.18, 10.28], [10.75, 10.01, 1.06], [1.32, 9.27, 6.25], [8.06, 9.69, 9.57], [5.33, 8.04, 3.35], [0.71, 6.74, 6.72], [6.26, 3.64, 2.29], [10.07, 8.63, 3.3], [8.76, 5.33, 10.5], [1.25, 7.95, 1.83], [7.24, 9.77, 6.95], [6.94, 5.25, 8.66], [2.79, 4.27, 2.74], [0.99, 4.21, 0.79], [5.21, 2.43, 8.64], [2.4, 10.03, 9.97], [8.81, 2.9, 1.68], [9.36, 5.39, 5.59], [2.21, 0.49, 3.27], [4.79, 5.34, 6.99], [4.97, 5.78, 1.48], [4.92, 1.93, 0.21]], "Si": [[8.61, 6.65, 6.25], [0.93, 1.3, 3.81], [5.88, 1.01, 8.18], [10.64, 8.56, 1.79], [10.59, 3.61, 8.66], [5.5, 3.04, 10.17], [10.8, 6.65, 8.11], [1.68, 2.28, 6.82], [5.25, 8.91, 2.0], [7.56, 2.64, 2.64], [7.97, 4.37, 9.53], [5.9, 0.52, 3.36], [8.22, 10.42, 8.15], [1.23, 4.14, 2.46], [2.0, 7.79, 6.37], [6.36, 5.13, 7.16], [5.98, 5.23, 2.69], [4.68, 6.0, 10.82], [6.07, 10.3, 5.98], [1.36, 2.96, 10.72]]}}, "density": {"method": "The volume that VASP's r²SCAN+rVV10 gave after the learned potential's quench.", "known_error": "It was 4% from the measured density (root mean square) in 45 oxide glasses and dense films.", "g_per_cm3": 2.87}, "thermal_conductivity": {"method": "Calculated by the harmonic theory of Allen and Feldman, in r²SCAN+rVV10 without spin, by our plane-wave PAW DFT code. That relaxed the cell's atoms again at its volume, to 0.003 eV/Å, and found its force constants by perturbation theory, at 500 eV and Γ. They were interpolated to 4×4×4 wavevectors, with the long-ranged forces of the Born charges. A mode's diffusivity sums its couplings to the others by the heat flux, and we gave that sum's delta function a Gaussian's standard deviation of 1.3 meV, which is four spacings of the lower half of the modes. The modes have Bose–Einstein statistics, and the structure is frozen at every temperature. Anharmonicity, the long free paths of sound waves, any electrons' heat and a film's interfaces are left out.", "known_error": "It usually reads low, and it failed its check on films. For about 55 bulk oxide glasses at room temperature, it gave a median 0.8 of the measured value, and 0.65 to 1.1 for eight in ten. About a quarter of those were measured as diffusivities, which we multiplied by our own heat capacities. For 19 oxide and nitride films the median was 0.8 too, but that range was 0.5 to 1.6, and it predicted the changes between one laboratory's films no better than assuming none. In–Zn and In–Ga–Zn oxides read 0.45 to 0.75, and no oxide of Hf or Zr could be checked. Other temperatures are nearly unchecked, and the cold values can be much lower still, as Si₃N₄'s was at 100 K.", "at_300_k_w_per_m_k": 0.835, "along_x_y_and_z_at_300_k_w_per_m_k": [0.801, 0.815, 0.889], "by_temperature_w_per_m_k": {"100 K": 0.468, "150 K": 0.625, "200 K": 0.723, "250 K": 0.789, "300 K": 0.835, "400 K": 0.896, "500 K": 0.933, "600 K": 0.957}}, "dielectric_response": {"method": "Perturbation theory in r²SCAN+rVV10 by our DFT code, on a shifted 2×2×2 mesh, with the ions' part from the harmonic modes at Γ. One soft mode can dominate that part in a cell.", "known_error": "These weren't themselves checked against measurements. In 356 oxide cells both constants were a median 2% above those of a method in VASP, whose static constant erred by about 25% against measured oxides. That one was 1.6 to 1.8 times too high for five of nine films with much La or Zr, and only 0.4 to 0.6 of the four highest measured constants, those of Nb₂O₅, SrTa₂O₆, LaLuO₃ and a bismuth borate.", "electronic_dielectric_constant": 2.72, "static_dielectric_constant": 9.46, "mean_born_charges_e": {"Ca": 2.36, "O": -1.79, "Si": 3.04}}, "run_times": ["r²SCAN+rVV10 relaxation, perturbation theory with a field and Allen–Feldman sums in our DFT code (98 atoms): 503 s on 16 vCPUs (AMD EPYC)."]}